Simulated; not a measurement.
{"formula": "La(SO4)Br", "space_group": "C2/m", "property": "orbital make-up of the electronic states", "method": {"name": "r²SCAN, with Löwdin's projections of the states", "program": "our DFT code", "known_error": "In our tests on 61 crystals, our DFT code and VASP agreed within 0.05 eV on a centre and 1 point on a share nine times in ten, but another choice of orbitals often changes a share by 10 to 60% of itself, and typically moves a centre by 0.1 eV, or by 0.3 for an early metal's d and 0.7 for a metal's p."}, "notes": ["Our DFT code projects the states on free atoms' orbitals, made orthogonal by Löwdin's method, and our own script averages over energy, so counts and shares are approximate.", "A shell's centre is the mean energy of the middle 80% of its filled states, over all its element's atoms, and its marks are the means around their 10% and 90% points. Its count includes its share of the bonds, so a formally empty shell has one too.", "What a shell has below the lowest energy that is counted, as in the 2s bands of N, O and F, is left out, so its count can be short.", "Energies are from the valence-band top, and states are counted down to −12 eV. A shell may have gaps between its marks, so its centre is a mean and needn't be a level. Weight in a distant band can pull a mark far out, and the centre too.", "The shares of the highest filled and the lowest empty state are means over any states that are degenerate with them. Those within 0.3 eV can differ, since a flatter band nearby can outweigh that state.", "The rest of the states lies in shells that aren't named, such as most elements' outer s, or in no orbital, as between the atoms. Most metals' empty p shells aren't projected on, so their neighbours' counts and shares take in part of that weight.", "The d shell of La is wide enough to take in part of the neighbours' states, so its weight in the filled states can be too high.", "The f shell of La is empty in the free atom, so its count is mixed in from other states, and its weight in the filled states depends much on the projection.", "r²SCAN puts the empty f levels of La too low, so their share of the lowest empty states can be too high.", "These states are calculated without spin–orbit coupling, which would split Br 4p.", "The remaining notes are on the crystal's structure and ground state.", "The gap in r²SCAN is typically 20 to 30% too narrow, by our tests."], "values": {"filled_shells": {"La 5d": {"electrons_per_atom": 1.1, "centre_eV": -4.48, "lower_mark_eV": -8.9, "upper_mark_eV": -1.4}, "La 4f": {"electrons_per_atom": 0.2, "centre_eV": -3.08, "lower_mark_eV": -7.7, "upper_mark_eV": -0.8}, "S 3p": {"electrons_per_atom": 1.2, "centre_eV": -7.97, "lower_mark_eV": -8.3, "upper_mark_eV": -5.9}, "Br 4p": {"electrons_per_atom": 5.4, "centre_eV": -1.42, "lower_mark_eV": -2.6, "upper_mark_eV": -0.6}, "O 2p": {"electrons_per_atom": 4.8, "centre_eV": -4.59, "lower_mark_eV": -8.4, "upper_mark_eV": -2.2}}, "shares_within_0.3_eV_of_the_valence_band_top_percent": {"Br 4p": 90, "La 5d": 4, "La 4f": 2, "O 2p": 1, "the rest": 2}, "shares_within_0.3_eV_of_the_conduction_band_bottom_percent": {"La 4f": 97, "La 5d": 1, "O 2p": 1, "the rest": 1}, "shares_of_the_highest_filled_state_percent": {"Br 4p": 90, "La 5d": 4, "La 4f": 3, "O 2p": 2, "the rest": 2}, "shares_of_the_lowest_empty_state_percent": {"La 4f": 96, "La 5d": 2, "the rest": 2}}, "structure": {"cell": {"a": 10.284, "b": 7.167, "c": 6.745, "beta": 103.1}, "sites": [["La", "4i", 0.2388, 0, 0.1549], ["S", "4i", 0.3673, 0, 0.7446], ["Br", "4i", 0.0298, 0, 0.7561], ["O", "4i", 0.2973, 0, 0.5301], ["O", "4i", 0.4888, 0, 0.2339], ["O", "8j", 0.1755, 0.3357, 0.1473]], "relaxed_in": "r²SCAN", "starting_structure": "a calculated one from the Alexandria database"}, "ground_state": {"method": "r²SCAN", "program": "our DFT code", "energy_above_hull_meV_per_atom": 25, "magnetic_order": "none"}, "run_times": {"this_property": ["Our DFT code, r²SCAN single point with density of states (14 atoms, 100 k-points, 900-point k-mesh for the density of states): 45 s on 16 vCPUs (Intel Xeon)."]}}